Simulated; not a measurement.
{"formula": "C18H22NiO14", "space_group": "P-1", "property": "refractive index and optical absorption", "method": {"name": "r²SCAN+rVV10 by independent particles, moved to HSE06's gap, without excitons, local fields, phonons or spin–orbit coupling", "program": "dft", "known_error": "We have no test on magnets, and in our tests on 54 other crystals with direct gaps over 1.2 eV, it missed the refractive index measured below the gap by 3% on average."}, "notes": ["In a magnet one shift for all transitions is crude, and those within an ion's own shell, which colour many such crystals, are missing.", "The onsets share the error of HSE06's gap. In our tests on 44 magnetic insulators of 3d metals, HSE06 missed the measured gap, mostly an edge of absorption, by 0.7 eV on average, and was usually too wide.", "The remaining notes are on the crystal's structure and ground state.", "Without a U, the gap in r²SCAN+rVV10 of a compound with moments on an open d shell can be several times too narrow.", "r²SCAN+rVV10 can choose the wrong magnetic order, or give one to a crystal that really has none."], "values": {"refractive_index_at_long_wavelengths": 1.73, "electronic_permittivity": 2.99, "refractive_index_at_589_nm": 1.77, "refractive_index_at_589_nm_by_polarisation": {"at 52° from a": 1.5, "at 43° from a": 1.87, "at 37° from b": 1.91}, "birefringence_at_long_wavelengths": 0.363, "birefringence_at_589_nm": 0.411, "abbe_number": 22, "onset_of_direct_absorption_at_1_per_μm_eV": 3.91, "onset_above_band_gap_eV": 0.0, "onset_of_direct_absorption_at_10_per_μm_eV": 4.01, "direct_absorption_at_589_nm_per_μm": 0, "efficiency_of_an_ideal_solar_cell_0.5_μm_thick_by_direct_absorption_percent": 0.1}, "structure": {"cell": {"a": 4.856, "b": 5.507, "c": 18.181, "alpha": 98.91, "beta": 94.1, "gamma": 95.91}, "sites": [["Ni", "1a", 0, 0, 0], ["H", "2i", 0.0153, 0.6628, 0.7692], ["H", "2i", 0.1553, 0.6643, 0.8999], ["H", "2i", 0.1987, 0.6308, 0.5149], ["H", "2i", 0.2227, 0.352, 0.9545], ["H", "2i", 0.2729, 0.7781, 0.2499], ["H", "2i", 0.3736, 0.9018, 0.8999], ["H", "2i", 0.3667, 0.2997, 0.6835], ["H", "2i", 0.3643, 0.4056, 0.3343], ["H", "2i", 0.3744, 0.1236, 0.4275], ["H", "2i", 0.4486, 0.2863, 0.015], ["H", "2i", 0.4815, 0.606, 0.189], ["C", "2i", -0.0078, 0.2137, 0.2718], ["C", "2i", -0.0055, 0.7262, 0.432], ["C", "2i", 0.0016, 0.8972, 0.3767], ["C", "2i", 0.1754, 0.784, 0.1342], ["C", "2i", 0.2102, 0.1444, 0.6813], ["C", "2i", 0.2143, -0.0135, 0.7339], ["C", "2i", 0.2027, 0.2516, 0.3296], ["C", "2i", 0.2108, 0.0941, 0.3823], ["C", "2i", 0.3839, 0.7781, 0.1996], ["O", "2i", 0.0471, 0.3577, 0.8702], ["O", "2i", 0.2023, 0.4353, 0.5689], ["O", "2i", 0.2129, 0.7603, 0.4807], ["O", "2i", 0.2572, 0.8125, 0.931], ["O", "2i", 0.2402, 0.9291, 0.0894], ["O", "2i", 0.256, 0.3193, 0.0062], ["O", "2i", 0.4124, 0.0133, 0.7923]], "relaxed_in": "r²SCAN+rVV10", "starting_structure": "a measured one from the Crystallography Open Database"}, "ground_state": {"method": "r²SCAN+rVV10", "program": "dft", "energy_above_hull_meV_per_atom": 154, "magnetic_order": "antiferromagnetic"}, "notes_on_the_results": {"notes": ["Every transition is moved up by 0.81 eV, which makes the least direct gap 3.91 eV, as in HSE06. That is also its band gap.", "The transition across r²SCAN+rVV10's least direct gap is weak: its Kane energy 2|p|²/m is 0.35 eV, as a mean over polarisations. Several states lie at each end, and the Kane energy is summed over those at one end. The first transition at that point whose mean Kane energy is 1 eV or more lies 0.25 eV higher. But absorption is strong just above that gap, so the transition across the least direct gap doesn't describe the edge.", "Some polarisation reaches 1 per μm at 3.91 eV, and at 5.18 eV all of them do, a spread of 1.27 eV. The first polarisation lies at 48° from a and the last at 26° from a, 54° apart.", "Up to 11 eV, the mean ε₂, smoothed by 0.1 eV, has 6 peaks, of which the lowest in energy and the most prominent are 1.3 at 4.2 eV, 2.9 at 5.7 eV, 2.3 at 6.6 eV and 2.0 at 7.8 eV.", "The remaining notes are on the crystal's structure and ground state.", "Its volume ends 7% smaller than in the measured structure from which it began. The calculation leaves out thermal and zero-point expansion."]}, "run_times": {"this_property": ["HSE06 single point with band energies (110 atoms, 6 k-points, bands at 7 k-points, spin-polarised): 2.8 min on 32 vCPUs (Intel Xeon).", "r²SCAN+rVV10 single point with independent-particle optics (110 atoms, 48 k-points, 12-point k-mesh for the optics, 450 bands, k·p interpolation between the k-points, spin-polarised): 9.1 min on 16 vCPUs (Intel Xeon).", "r²SCAN+rVV10 single point with independent-particle optics (110 atoms, 48 k-points, 1 k-point for the optics, 158 empty bands, spin-polarised): 2.8 min on 16 vCPUs (Intel Xeon).", "Together these used 4.7 vCPU-hours."]}}